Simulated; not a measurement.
{"formula": "YGa", "space_group": "Cmcm", "property": "relaxed structure and ground state", "method": {"name": "LAK", "program": "VASP 6.6.1", "in_general": "The crystal is relaxed with density functional theory in VASP, a plane-wave PAW code, using LAK, a meta-GGA functional, with spin. DFT starts from a learned potential's guess (PET-MAD or PET-OMat) where that lies near the starting structure, and from the starting structure too where the guess goes far. A few collinear magnetic orders are tried wherever a moment survives, and the relaxation keeps the starting symmetry unless such an order lowers it. All this is at 0 K, for perfectly ordered crystals, without zero-point energy, spin–orbit coupling, a Hubbard U or long-range dispersion forces. VASP gives the energies, forces and stresses, and our own optimiser moves the atoms and the cell, with the stress corrected for the finite cutoff."}, "caution": "Some of these results are doubtful; see the notes after them.", "structure": {"cell": {"a": 4.372, "b": 10.999, "c": 4.129}, "sites": [["Y", "4c", 0, 0.1395, 0.25], ["Ga", "4c", 0, 0.4257, 0.25]], "relaxed_in": "LAK", "starting_structure": "a measured one from the Crystallography Open Database", "before_relaxation": {"space_group": "Cmcm", "cell": {"a": 4.302, "b": 10.86, "c": 4.073}, "sites": [["Y", "4c", 0, 0.138, 0.25], ["Ga", "4c", 0, 0.417, 0.25]]}}, "values": {"volume_Å3_per_atom": 24.82, "density_g_per_cm3": 5.31, "formation_energy_eV_per_atom": -0.707, "band_gap_eV": 0.0, "magnetic_order": "ferromagnetic", "net_spin_moment_μB_per_formula_unit": 0.26, "largest_atomic_spin_moment_μB": 0.1}, "measured": ["Measured at an unlisted temperature: a = 4.302 Å, b = 10.860 Å and c = 4.073 Å (Schob and Parthé, Acta Crystallographica 19, 214, 1965; COD 2310244). The relaxed volume is 4.3% larger. In the measured cell, the relaxed fractional coordinates put every atom within 0.10 Å of its measured place."], "notes_on_the_results": {"notes": ["Relaxed YGa: space group Cmcm, 4 atoms in the primitive cell, 24.82 Å³ per atom, 5.31 g/cm³", "Neighbours: Y has 7 Ga (4 at 3.09, 1 at 3.15 and 2 at 3.21 Å) and 6 Y (2 at 3.70 and 4 at 3.87 Å). Ga has 2 Ga at 2.63 Å (103° apart) and 7 Y (4 at 3.09, 1 at 3.15 and 2 at 3.21 Å).", "Formation energy: −0.707 eV per atom, from hcp Y (space group P6_3/mmc, ferromagnetic in LAK, unlike the real metal) and α-Ga (space group Cmce).", "Magnetism: ferromagnetic, with a net moment of 0.26 μB per formula unit (μ₀M = 0.061 T). The moments within atomic spheres, whose radii are about 0.4 of each atom's shortest bond and so grow with it, are Y 0.10 μB. DFT often gives a metal weak moments that the real one lacks, so these may not be real.", "This is the lowest state found from two collinear starts. On the structure relaxed from parallel spins, rougher runs with fewer k-points give the states these energies in meV per Y: parallel, 0; no moments, +9.7. With each relaxed and with the full k-points, the best other state lies 9.2 meV per Y higher.", "Band gap (LAK): none, so it is a metal. The density of states at the Fermi level, averaged over about 0.1 eV, is 0.53 per eV per atom. Its spin polarisation is 40%, in favour of the majority spin."]}, "run_times": {"this_calculation": ["VASP, LAK single point, 3 runs (4 atoms, light settings): from 54 s (240 k-points) to 1.9 min (240 k-points, spin-polarised) on 4 vCPUs (AMD EPYC), summing to 3.9 min.", "The learned potential PET-OMat, finite-difference Hessian to precondition DFT's relaxation, 3 runs (4 atoms): 7 s each on 4 vCPUs (Intel Xeon), summing to 21 s.", "VASP, LAK relaxation, 3 runs (4 atoms): from 5.0 min (200 k-points, spin-polarised, 4 steps) to 28 min (1,120 k-points, spin-polarised, 5 steps) on 16 vCPUs (AMD EPYC), summing to 46 min.", "VASP, LAK single point with band energies (4 atoms, 1,120 k-points, bands at 196 k-points, spin-polarised): 8.3 min on 16 vCPUs (AMD EPYC).", "Together these used 15 vCPU-hours."]}}